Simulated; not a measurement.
{"material": "amorphous Ta₀.₇Hf₀.₃O₂.₃₅ on 4H-SiC", "family": "amorphous insulators on GaN and silicon carbide", "design": {"channel": "4H-SiC", "host": "Ta", "guest": "Hf", "share": 0.3, "nitrogen": 0}, "what": "one periodic stack of amorphous Ta₀.₇Hf₀.₃O₂.₃₅ and 4H-SiC(0001), with two interfaces", "formula": "Hf8Ta18C120H24O73Si120", "method": "Quenched from the melt with the learned potential PET-MAD, and partly relaxed in r²SCAN with the channel's inner planes held. The barriers use this stack's line-up, HSE06 edges for the channel, and dielectric-dependent PBE0 edges for the vibrating glass. The channel is two mirrored halves, whose backs are capped with hydrogen and face each other across a gap.", "check_against_measurements": {"summary": "Barriers for holes were compared with 18 photoemission values from three groups, mostly of simple oxides on GaN. A change of insulator within one group's values was 0.63 eV off, against 1.03 eV for predicting no change, but among the metal oxides alone it was hardly better than predicting no change. Barriers for electrons failed the same check (1.6 eV off, no better than no change), and oxynitrides, the interface's own dipole and the other properties are unchecked.", "properties": {"barrier for holes": {"bar": "missed, with an error in a change of 0.63 eV, where 0.5 was allowed and predicting no change gives 1.03", "least_change_taken_as_resolved": "0.65 eV"}}, "failed": {"barrier for electrons": "an error in a change of 1.63 eV, against a bar of 0.50 and 1.60 for predicting no change"}}, "known_limit": "Against 12 measured cases on GaN and SiC, ten of this method's conduction edges were within about 0.8 eV, as often high as low. MgO's was about 3 eV too low, and that of an oxide of Al and Ti 1.5 eV too high. So a change in the barrier for electrons between insulators was no better than predicting none.", "caveats": ["By our own rule, a cell is partly crystallised if its cations' strongest Bragg peak is over half a perfect crystal's. Glassy ones have 0.15 to 0.4 of it, and some lie between.", "The hybrid's gaps of these glasses can miss those of real films by about 2 eV either way. Silica's is 9.9 eV against a measured 8.9 (Afanas'ev and Stesmans, 2000), and MgO's barriers on GaN are 2.3 eV for holes and 0.1 for electrons, against a measured 1.2 and 2.8 (Supardan and colleagues, 2019)."], "quench_ps": 13.8, "partly_crystallised": false, "strongest_bragg_peak_of_the_cations": 0.41, "barriers_ev": {"electrons": 0.506, "holes": 2.103}, "r2scan_gap_at_one_k_point_ev": 2.507, "largest_force_left_ev_angstrom": 0.071, "structure_from_learned_potential": {"lattice_angstrom": [[9.228, 5.328, 0.0], [-9.228, 5.328, 0.0], [0.0, 0.0, 43.589]], "sites_fractional": [["Si", 0.0011, 0.5061, 0.6289], ["Si", 0.1675, 0.8346, 0.6257], ["Si", 0.0065, 0.0052, 0.6283], ["Si", 0.169, 0.3388, 0.6296], ["Si", 0.3312, 0.6673, 0.6292], ["Si", 0.3371, 0.1731, 0.6278], ["Si", 0.4968, 0.5035, 0.6297], ["Si", 0.6722, 0.8385, 0.6304], ["Si", 0.5004, 0.0031, 0.6292], ["Si", 0.6675, 0.3374, 0.6298], ["Si", 0.8359, 0.6752, 0.6303], ["Si", 0.8354, 0.1714, 0.629], ["C", 0.1678, 0.6685, 0.6133], ["C", 0.3354, 0.0035, 0.6138], ["C", 0.1692, 0.1721, 0.6143], ["C", 0.3331, 0.5038, 0.6139], ["C", 0.5018, 0.8355, 0.6163], ["C", 0.5031, 0.3394, 0.6149], ["C", 0.6672, 0.6699, 0.6156], ["C", 0.8375, 0.0045, 0.6151], ["C", 0.6674, 0.1699, 0.6145], ["C", 0.8334, 0.5054, 0.6158], ["C", 0.0011, 0.8368, 0.6136], ["C", 0.0011, 0.3379, 0.6152], ["Si", 0.1669, 0.6663, 0.5704], ["Si", 0.3341, 0.0008, 0.5706], ["Si", 0.1669, 0.1677, 0.571], ["Si", 0.3332, 0.5007, 0.571], ["Si", 0.5005, 0.8334, 0.5717], ["Si", 0.5008, 0.3347, 0.5713], ["Si", 0.6666, 0.6671, 0.5717], ["Si", 0.834, 0.0007, 0.5713], ["Si", 0.6666, 0.1672, 0.5712], ["Si", 0.833, 0.501, 0.5716], ["Si", 0.9996, 0.8336, 0.5706], ["Si", 0.0002, 0.3342, 0.5714], ["C", 0.1667, 0.5, 0.5566], ["C", 0.3333, 0.8333, 0.5566], ["C", 0.1667, 1.0, 0.5566], ["C", 0.3333, 0.3333, 0.5566], ["C", 0.5, 0.6667, 0.5566], ["C", 0.5, 0.1667, 0.5566], ["C", 0.6667, 0.5, 0.5566], ["C", 0.8333, 0.8333, 0.5566], ["C", 0.6667, 1.0, 0.5566], ["C", 0.8333, 0.3333, 0.5566], ["C", 0.0, 0.6667, 0.5566], ["C", 0.0, 0.1667, 0.5566], ["Si", 0.1667, 0.5, 0.5132], ["Si", 0.3333, 0.8333, 0.5132], ["Si", 0.1667, 1.0, 0.5132], ["Si", 0.3333, 0.3333, 0.5132], ["Si", 0.5, 0.6667, 0.5132], ["Si", 0.5, 0.1667, 0.5132], ["Si", 0.6667, 0.5, 0.5132], ["Si", 0.8333, 0.8333, 0.5132], ["Si", 0.6667, 1.0, 0.5132], ["Si", 0.8333, 0.3333, 0.5132], ["Si", 0.0, 0.6667, 0.5132], ["Si", 0.0, 0.1667, 0.5132], ["C", 0.1667, 0.6667, 0.4987], ["C", 0.3333, 0.0, 0.4987], ["C", 0.1667, 0.1667, 0.4987], ["C", 0.3333, 0.5, 0.4987], ["C", 0.5, 0.8333, 0.4987], ["C", 0.5, 0.3333, 0.4987], ["C", 0.6667, 0.6667, 0.4987], ["C", 0.8333, 0.0, 0.4987], ["C", 0.6667, 0.1667, 0.4987], ["C", 0.8333, 0.5, 0.4987], ["C", 0.0, 0.8333, 0.4987], ["C", 0.0, 0.3333, 0.4987], ["Si", 0.1667, 0.6667, 0.4554], ["Si", 0.3333, 0.0, 0.4554], ["Si", 0.1667, 0.1667, 0.4554], ["Si", 0.3333, 0.5, 0.4554], ["Si", 0.5, 0.8333, 0.4554], ["Si", 0.5, 0.3333, 0.4554], ["Si", 0.6667, 0.6667, 0.4554], ["Si", 0.8333, 0.0, 0.4554], ["Si", 0.6667, 0.1667, 0.4554], ["Si", 0.8333, 0.5, 0.4554], ["Si", 0.0, 0.8333, 0.4554], ["Si", 0.0, 0.3333, 0.4554], ["C", 1.0, 0.5, 0.4411], ["C", 0.1667, 0.8333, 0.4411], ["C", 0.0, 0.0, 0.4411], ["C", 0.1667, 0.3333, 0.4411], ["C", 0.3333, 0.6667, 0.4411], ["C", 0.3333, 0.1667, 0.4411], ["C", 0.5, 0.5, 0.4411], ["C", 0.6667, 0.8333, 0.4411], ["C", 0.5, 1.0, 0.4411], ["C", 0.6667, 0.3333, 0.4411], ["C", 0.8333, 0.6667, 0.4411], ["C", 0.8333, 0.1667, 0.4411], ["Si", 1.0, 0.5, 0.3976], ["Si", 0.1667, 0.8333, 0.3976], ["Si", 0.0, 0.0, 0.3976], ["Si", 0.1667, 0.3333, 0.3976], ["Si", 0.3333, 0.6667, 0.3976], ["Si", 0.3333, 0.1667, 0.3976], ["Si", 0.5, 0.5, 0.3976], ["Si", 0.6667, 0.8333, 0.3976], ["Si", 0.5, 1.0, 0.3976], ["Si", 0.6667, 0.3333, 0.3976], ["Si", 0.8333, 0.6667, 0.3976], ["Si", 0.8333, 0.1667, 0.3976], ["C", 0.1667, 0.6667, 0.3832], ["C", 0.3333, 0.0, 0.3832], ["C", 0.1667, 0.1667, 0.3832], ["C", 0.3333, 0.5, 0.3832], ["C", 0.5, 0.8333, 0.3832], ["C", 0.5, 0.3333, 0.3832], ["C", 0.6667, 0.6667, 0.3832], ["C", 0.8333, 0.0, 0.3832], ["C", 0.6667, 0.1667, 0.3832], ["C", 0.8333, 0.5, 0.3832], ["C", 0.0, 0.8333, 0.3832], ["C", 0.0, 0.3333, 0.3832], ["H", 0.1667, 0.6667, 0.3586], ["H", 0.3333, 0.0, 0.3586], ["H", 0.1667, 0.1667, 0.3586], ["H", 0.3333, 0.5, 0.3586], ["H", 0.5, 0.8333, 0.3586], ["H", 0.5, 0.3333, 0.3586], ["H", 0.6667, 0.6667, 0.3586], ["H", 0.8333, 0.0, 0.3586], ["H", 0.6667, 0.1667, 0.3586], ["H", 0.8333, 0.5, 0.3586], ["H", 0.0, 0.8333, 0.3586], ["H", 0.0, 0.3333, 0.3586], ["Si", 0.9864, 0.4912, 0.9977], ["Si", 0.1652, 0.8356, 0.9987], ["Si", 0.9931, 0.9984, 0.9991], ["Si", 0.1548, 0.3262, 0.9996], ["Si", 0.3263, 0.6593, 0.9993], ["Si", 0.3326, 0.1631, 0.0023], ["Si", 0.492, 0.4931, 0.0014], ["Si", 0.6633, 0.828, 0.9989], ["Si", 0.4912, 0.9928, 0.0012], ["Si", 0.6577, 0.3309, 0.9991], ["Si", 0.8272, 0.6661, 0.0006], ["Si", 0.8206, 0.1547, 0.0032], ["C", 0.1589, 0.6619, 0.0119], ["C", 0.329, 0.996, 0.0159], ["C", 0.1625, 0.1633, 0.0136], ["C", 0.3241, 0.4934, 0.0141], ["C", 0.4951, 0.8269, 0.0137], ["C", 0.496, 0.3307, 0.0159], ["C", 0.6591, 0.662, 0.0146], ["C", 0.8277, 0.992, 0.016], ["C", 0.6574, 0.1638, 0.0146], ["C", 0.8258, 0.497, 0.0137], ["C", 0.997, 0.833, 0.0135], ["C", 0.9905, 0.3278, 0.0144], ["Si", 0.165, 0.6658, 0.0567], ["Si", 0.3326, 0.9991, 0.0584], ["Si", 0.1656, 0.166, 0.0575], ["Si", 0.3315, 0.4988, 0.0577], ["Si", 0.4994, 0.832, 0.0574], ["Si", 0.5001, 0.3332, 0.0584], ["Si", 0.6655, 0.6663, 0.0578], ["Si", 0.8325, 0.998, 0.0583], ["Si", 0.6648, 0.1666, 0.0579], ["Si", 0.8321, 0.4994, 0.0573], ["Si", 0.9998, 0.8337, 0.0572], ["Si", 0.9988, 0.333, 0.0577], ["C", 0.1667, 0.5, 0.0721], ["C", 0.3333, 0.8333, 0.0721], ["C", 0.1667, 1.0, 0.0721], ["C", 0.3333, 0.3333, 0.0721], ["C", 0.5, 0.6667, 0.0721], ["C", 0.5, 0.1667, 0.0721], ["C", 0.6667, 0.5, 0.0721], ["C", 0.8333, 0.8333, 0.0721], ["C", 0.6667, 1.0, 0.0721], ["C", 0.8333, 0.3333, 0.0721], ["C", 0.0, 0.6667, 0.0721], ["C", 0.0, 0.1667, 0.0721], ["Si", 0.1667, 0.5, 0.1155], ["Si", 0.3333, 0.8333, 0.1155], ["Si", 0.1667, 1.0, 0.1155], ["Si", 0.3333, 0.3333, 0.1155], ["Si", 0.5, 0.6667, 0.1155], ["Si", 0.5, 0.1667, 0.1155], ["Si", 0.6667, 0.5, 0.1155], ["Si", 0.8333, 0.8333, 0.1155], ["Si", 0.6667, 1.0, 0.1155], ["Si", 0.8333, 0.3333, 0.1155], ["Si", 0.0, 0.6667, 0.1155], ["Si", 0.0, 0.1667, 0.1155], ["C", 0.1667, 0.6667, 0.13], ["C", 0.3333, 0.0, 0.13], ["C", 0.1667, 0.1667, 0.13], ["C", 0.3333, 0.5, 0.13], ["C", 0.5, 0.8333, 0.13], ["C", 0.5, 0.3333, 0.13], ["C", 0.6667, 0.6667, 0.13], ["C", 0.8333, 0.0, 0.13], ["C", 0.6667, 0.1667, 0.13], ["C", 0.8333, 0.5, 0.13], ["C", 0.0, 0.8333, 0.13], ["C", 0.0, 0.3333, 0.13], ["Si", 0.1667, 0.6667, 0.1733], ["Si", 0.3333, 0.0, 0.1733], ["Si", 0.1667, 0.1667, 0.1733], ["Si", 0.3333, 0.5, 0.1733], ["Si", 0.5, 0.8333, 0.1733], ["Si", 0.5, 0.3333, 0.1733], ["Si", 0.6667, 0.6667, 0.1733], ["Si", 0.8333, 0.0, 0.1733], ["Si", 0.6667, 0.1667, 0.1733], ["Si", 0.8333, 0.5, 0.1733], ["Si", 0.0, 0.8333, 0.1733], ["Si", 0.0, 0.3333, 0.1733], ["C", 1.0, 0.5, 0.1876], ["C", 0.1667, 0.8333, 0.1876], ["C", 0.0, 0.0, 0.1876], ["C", 0.1667, 0.3333, 0.1876], ["C", 0.3333, 0.6667, 0.1876], ["C", 0.3333, 0.1667, 0.1876], ["C", 0.5, 0.5, 0.1876], ["C", 0.6667, 0.8333, 0.1876], ["C", 0.5, 1.0, 0.1876], ["C", 0.6667, 0.3333, 0.1876], ["C", 0.8333, 0.6667, 0.1876], ["C", 0.8333, 0.1667, 0.1876], ["Si", 1.0, 0.5, 0.2311], ["Si", 0.1667, 0.8333, 0.2311], ["Si", 0.0, 0.0, 0.2311], ["Si", 0.1667, 0.3333, 0.2311], ["Si", 0.3333, 0.6667, 0.2311], ["Si", 0.3333, 0.1667, 0.2311], ["Si", 0.5, 0.5, 0.2311], ["Si", 0.6667, 0.8333, 0.2311], ["Si", 0.5, 1.0, 0.2311], ["Si", 0.6667, 0.3333, 0.2311], ["Si", 0.8333, 0.6667, 0.2311], ["Si", 0.8333, 0.1667, 0.2311], ["C", 0.1667, 0.6667, 0.2455], ["C", 0.3333, 0.0, 0.2455], ["C", 0.1667, 0.1667, 0.2455], ["C", 0.3333, 0.5, 0.2455], ["C", 0.5, 0.8333, 0.2455], ["C", 0.5, 0.3333, 0.2455], ["C", 0.6667, 0.6667, 0.2455], ["C", 0.8333, 0.0, 0.2455], ["C", 0.6667, 0.1667, 0.2455], ["C", 0.8333, 0.5, 0.2455], ["C", 0.0, 0.8333, 0.2455], ["C", 0.0, 0.3333, 0.2455], ["H", 0.1667, 0.6667, 0.2701], ["H", 0.3333, 0.0, 0.2701], ["H", 0.1667, 0.1667, 0.2701], ["H", 0.3333, 0.5, 0.2701], ["H", 0.5, 0.8333, 0.2701], ["H", 0.5, 0.3333, 0.2701], ["H", 0.6667, 0.6667, 0.2701], ["H", 0.8333, 0.0, 0.2701], ["H", 0.6667, 0.1667, 0.2701], ["H", 0.8333, 0.5, 0.2701], ["H", 0.0, 0.8333, 0.2701], ["H", 0.0, 0.3333, 0.2701], ["O", 0.8244, 0.2135, 0.9184], ["O", 0.8218, 0.681, 0.9637], ["O", 0.1568, 0.1149, 0.8466], ["O", 0.7002, 0.8513, 0.6679], ["O", 0.2014, 0.5516, 0.7177], ["O", 0.0802, 0.1971, 0.9016], ["O", 0.027, 0.6925, 0.8483], ["O", 0.452, 0.3095, 0.8537], ["O", 0.8886, 0.3403, 0.762], ["Ta", 0.8453, 0.8528, 0.6951], ["O", 0.0112, 0.5297, 0.6663], ["O", 0.5045, 0.0114, 0.6673], ["O", 0.8964, 0.1106, 0.7867], ["O", 0.3363, 0.1694, 0.665], ["Ta", 0.8253, 0.7866, 0.9274], ["O", 0.481, 0.9798, 0.9635], ["Hf", 0.977, 0.0133, 0.8713], ["O", 0.9558, 0.4675, 0.9609], ["O", 0.4166, 0.5904, 0.7788], ["O", 0.6197, 0.0589, 0.795], ["O", 0.3118, 0.3382, 0.7995], ["O", 0.2257, 0.8444, 0.9025], ["O", 0.3327, 0.1579, 0.9119], ["O", 0.4847, 0.2328, 0.7893], ["O", 0.2087, 0.0835, 0.7833], ["O", 0.4819, 0.6322, 0.7188], ["O", 0.6674, 0.3269, 0.6678], ["O", 0.5153, 0.0555, 0.9109], ["Hf", 0.8694, 0.6975, 0.818], ["O", 0.9092, 0.6329, 0.9147], ["O", 0.7576, 0.7238, 0.7267], ["O", 0.7973, 0.2967, 0.8227], ["O", 0.8135, 0.5011, 0.7886], ["O", 0.6752, 0.6687, 0.9014], ["Hf", 0.2051, 0.0064, 0.6909], ["O", 0.6211, 0.8516, 0.7613], ["O", 0.5044, 0.7925, 0.9118], ["O", 0.6437, 0.3348, 0.9608], ["O", 0.8468, 0.7077, 0.6677], ["Ta", 0.5568, 0.503, 0.8699], ["O", 0.358, 0.1669, 0.9651], ["Ta", 0.3024, 0.5363, 0.813], ["O", 0.4347, 0.5512, 0.8473], ["O", 0.9485, 0.4523, 0.888], ["O", 0.2742, 0.3449, 0.7279], ["O", 0.3594, 0.0175, 0.832], ["Hf", 0.643, 0.9936, 0.9314], ["O", 0.3229, 0.6392, 0.9616], ["O", 0.3113, 0.6568, 0.6673], ["O", 0.2352, 0.8535, 0.7163], ["Ta", 0.4654, 0.3308, 0.9338], ["O", 0.5409, 0.4405, 0.7517], ["O", 0.1253, 0.3092, 0.962], ["O", 0.3216, 0.119, 0.7304], ["O", 0.0219, 0.9989, 0.6666], ["Ta", 0.1457, 0.6639, 0.6956], ["O", 0.3731, 0.7414, 0.825], ["Ta", 0.3329, 0.9923, 0.9296], ["O", 0.4741, 0.503, 0.6667], ["O", 0.9925, 0.8879, 0.9039], ["Ta", 0.3548, 0.2771, 0.7574], ["O", 0.4035, 0.4524, 0.9092], ["O", 0.1689, 0.8305, 0.6635], ["O", 0.8162, 0.9703, 0.914], ["O", 0.7158, 0.5533, 0.847], ["Ta", 0.4275, 0.9223, 0.8075], ["Hf", 0.6892, 0.2821, 0.7836], ["O", 0.7161, 0.6917, 0.7901], ["Ta", 0.06, 0.6562, 0.8872], ["O", 0.4796, 0.4731, 0.9641], ["Hf", 0.6676, 0.1665, 0.6893], ["Ta", 0.9274, 0.231, 0.8219], ["Ta", 0.3283, 0.4936, 0.696], ["Ta", 0.9911, 0.5434, 0.7674], ["O", 0.8289, 0.0132, 0.7197], ["O", 0.8892, 0.8635, 0.84], ["O", 0.9817, 0.0092, 0.9611], ["O", 0.6225, 0.3954, 0.9061], ["O", 0.6688, 0.8278, 0.9612], ["O", 0.0258, 0.7481, 0.7826], ["O", 0.9966, 0.6093, 0.7269], ["O", 0.1801, 0.3516, 0.6667], ["O", 0.8278, 0.1738, 0.6667], ["Hf", 0.1609, 0.9142, 0.7563], ["Ta", 0.9728, 0.1689, 0.9351], ["O", 0.2155, 0.596, 0.8984], ["O", 0.0327, 0.9269, 0.7212], ["Ta", 0.5969, 0.6477, 0.7559], ["O", 0.1897, 0.8686, 0.9622], ["O", 0.8678, 0.1107, 0.8546], ["Ta", 0.3224, 0.1815, 0.8242], ["O", 0.15, 0.5598, 0.7886], ["O", 0.1176, 0.3778, 0.8303], ["Hf", 0.8201, 0.408, 0.9243], ["O", 0.6584, 0.1457, 0.7368], ["Ta", 0.7503, 0.0401, 0.7549], ["O", 0.796, 0.1195, 0.967], ["O", 0.3236, 0.8848, 0.7731], ["Ta", 0.3638, 0.6108, 0.9209]]}, "structure_after_r2scan": {"lattice_angstrom": [[9.228, 5.328, 0.0], [-9.228, 5.328, 0.0], [0.0, 0.0, 43.589]], "sites_fractional": [["Si", 0.0035, 0.5058, 0.6287], ["Si", 0.1692, 0.8337, 0.6254], ["Si", 0.0098, 0.005, 0.6279], ["Si", 0.1714, 0.3387, 0.6297], ["Si", 0.3347, 0.6675, 0.6289], ["Si", 0.3387, 0.173, 0.6274], ["Si", 0.4994, 0.503, 0.6292], ["Si", 0.6758, 0.8382, 0.6304], ["Si", 0.5019, 0.003, 0.6288], ["Si", 0.6694, 0.3369, 0.6295], ["Si", 0.8383, 0.6741, 0.6296], ["Si", 0.8366, 0.1704, 0.6287], ["C", 0.1703, 0.6682, 0.6131], ["C", 0.3366, 0.0031, 0.6136], ["C", 0.1712, 0.1724, 0.6141], ["C", 0.3353, 0.5036, 0.6137], ["C", 0.5049, 0.8359, 0.6164], ["C", 0.505, 0.3389, 0.6146], ["C", 0.6692, 0.6695, 0.6154], ["C", 0.84, 0.0045, 0.615], ["C", 0.6689, 0.1694, 0.6142], ["C", 0.8357, 0.5047, 0.6156], ["C", 0.0034, 0.8363, 0.6132], ["C", 0.0028, 0.3374, 0.6153], ["Si", 0.1672, 0.6662, 0.5704], ["Si", 0.3342, 0.0007, 0.5706], ["Si", 0.1671, 0.1678, 0.5709], ["Si", 0.3334, 0.5005, 0.571], ["Si", 0.5011, 0.8334, 0.5717], ["Si", 0.5011, 0.3346, 0.5711], ["Si", 0.6669, 0.667, 0.5716], ["Si", 0.8345, 0.0007, 0.5713], ["Si", 0.6668, 0.1671, 0.5711], ["Si", 0.8333, 0.5007, 0.5715], ["Si", 1.0, 0.8336, 0.5705], ["Si", 0.0006, 0.334, 0.5715], ["C", 0.1667, 0.5, 0.5566], ["C", 0.3333, 0.8333, 0.5566], ["C", 0.1667, 1.0, 0.5566], ["C", 0.3333, 0.3333, 0.5566], ["C", 0.5, 0.6667, 0.5566], ["C", 0.5, 0.1667, 0.5566], ["C", 0.6667, 0.5, 0.5566], ["C", 0.8333, 0.8333, 0.5566], ["C", 0.6667, 1.0, 0.5566], ["C", 0.8333, 0.3333, 0.5566], ["C", 0.0, 0.6667, 0.5566], ["C", 0.0, 0.1667, 0.5566], ["Si", 0.1667, 0.5, 0.5132], ["Si", 0.3333, 0.8333, 0.5132], ["Si", 0.1667, 1.0, 0.5132], ["Si", 0.3333, 0.3333, 0.5132], ["Si", 0.5, 0.6667, 0.5132], ["Si", 0.5, 0.1667, 0.5132], ["Si", 0.6667, 0.5, 0.5132], ["Si", 0.8333, 0.8333, 0.5132], ["Si", 0.6667, 1.0, 0.5132], ["Si", 0.8333, 0.3333, 0.5132], ["Si", 0.0, 0.6667, 0.5132], ["Si", 0.0, 0.1667, 0.5132], ["C", 0.1667, 0.6667, 0.4987], ["C", 0.3333, 0.0, 0.4987], ["C", 0.1667, 0.1667, 0.4987], ["C", 0.3333, 0.5, 0.4987], ["C", 0.5, 0.8333, 0.4987], ["C", 0.5, 0.3333, 0.4987], ["C", 0.6667, 0.6667, 0.4987], ["C", 0.8333, 0.0, 0.4987], ["C", 0.6667, 0.1667, 0.4987], ["C", 0.8333, 0.5, 0.4987], ["C", 0.0, 0.8333, 0.4987], ["C", 0.0, 0.3333, 0.4987], ["Si", 0.1667, 0.6667, 0.4554], ["Si", 0.3333, 0.0, 0.4554], ["Si", 0.1667, 0.1667, 0.4554], ["Si", 0.3333, 0.5, 0.4554], ["Si", 0.5, 0.8333, 0.4554], ["Si", 0.5, 0.3333, 0.4554], ["Si", 0.6667, 0.6667, 0.4554], ["Si", 0.8333, 0.0, 0.4554], ["Si", 0.6667, 0.1667, 0.4554], ["Si", 0.8333, 0.5, 0.4554], ["Si", 0.0, 0.8333, 0.4554], ["Si", 0.0, 0.3333, 0.4554], ["C", 1.0, 0.5, 0.4411], ["C", 0.1667, 0.8333, 0.4411], ["C", 0.0, 0.0, 0.4411], ["C", 0.1667, 0.3333, 0.4411], ["C", 0.3333, 0.6667, 0.4411], ["C", 0.3333, 0.1667, 0.4411], ["C", 0.5, 0.5, 0.4411], ["C", 0.6667, 0.8333, 0.4411], ["C", 0.5, 1.0, 0.4411], ["C", 0.6667, 0.3333, 0.4411], ["C", 0.8333, 0.6667, 0.4411], ["C", 0.8333, 0.1667, 0.4411], ["Si", 1.0, 0.5, 0.3976], ["Si", 0.1667, 0.8333, 0.3976], ["Si", 0.0, 0.0, 0.3976], ["Si", 0.1667, 0.3333, 0.3976], ["Si", 0.3333, 0.6667, 0.3976], ["Si", 0.3333, 0.1667, 0.3976], ["Si", 0.5, 0.5, 0.3976], ["Si", 0.6667, 0.8333, 0.3976], ["Si", 0.5, 1.0, 0.3976], ["Si", 0.6667, 0.3333, 0.3976], ["Si", 0.8333, 0.6667, 0.3976], ["Si", 0.8333, 0.1667, 0.3976], ["C", 0.1667, 0.6667, 0.3832], ["C", 0.3333, 0.0, 0.3832], ["C", 0.1667, 0.1667, 0.3832], ["C", 0.3333, 0.5, 0.3832], ["C", 0.5, 0.8333, 0.3832], ["C", 0.5, 0.3333, 0.3832], ["C", 0.6667, 0.6667, 0.3832], ["C", 0.8333, 0.0, 0.3832], ["C", 0.6667, 0.1667, 0.3832], ["C", 0.8333, 0.5, 0.3832], ["C", 0.0, 0.8333, 0.3832], ["C", 0.0, 0.3333, 0.3832], ["H", 0.1667, 0.6667, 0.3586], ["H", 0.3333, 0.0, 0.3586], ["H", 0.1667, 0.1667, 0.3586], ["H", 0.3333, 0.5, 0.3586], ["H", 0.5, 0.8333, 0.3586], ["H", 0.5, 0.3333, 0.3586], ["H", 0.6667, 0.6667, 0.3586], ["H", 0.8333, 0.0, 0.3586], ["H", 0.6667, 0.1667, 0.3586], ["H", 0.8333, 0.5, 0.3586], ["H", 0.0, 0.8333, 0.3586], ["H", 0.0, 0.3333, 0.3586], ["Si", 0.9894, 0.4909, 0.9977], ["Si", 0.1683, 0.8355, 0.9984], ["Si", 0.9955, 0.9971, 0.9993], ["Si", 0.1577, 0.3265, 0.9997], ["Si", 0.3289, 0.6602, 0.9995], ["Si", 0.3347, 0.1633, 0.0017], ["Si", 0.4934, 0.4936, 0.0007], ["Si", 0.6638, 0.8288, 0.9996], ["Si", 0.4939, 0.9927, 0.0012], ["Si", 0.6607, 0.331, 0.9993], ["Si", 0.8297, 0.6659, 0.0003], ["Si", 0.8246, 0.1554, 0.0028], ["C", 0.1609, 0.6619, 0.0117], ["C", 0.3313, 0.9965, 0.0156], ["C", 0.1647, 0.1632, 0.0135], ["C", 0.3265, 0.4937, 0.014], ["C", 0.496, 0.8273, 0.0143], ["C", 0.4979, 0.3314, 0.0154], ["C", 0.6611, 0.6616, 0.0142], ["C", 0.8302, 0.9927, 0.0159], ["C", 0.6607, 0.1638, 0.0142], ["C", 0.8284, 0.4973, 0.0134], ["C", 0.9993, 0.8321, 0.0133], ["C", 0.9933, 0.328, 0.0143], ["Si", 0.1653, 0.6657, 0.0566], ["Si", 0.3329, 0.9991, 0.0582], ["Si", 0.1661, 0.1659, 0.0574], ["Si", 0.3319, 0.4987, 0.0576], ["Si", 0.4993, 0.832, 0.0576], ["Si", 0.5002, 0.3333, 0.0582], ["Si", 0.6656, 0.6659, 0.0576], ["Si", 0.833, 0.9981, 0.0583], ["Si", 0.6653, 0.1666, 0.0578], ["Si", 0.8324, 0.4994, 0.0572], ["Si", 0.0003, 0.8335, 0.0572], ["Si", 0.9991, 0.3329, 0.0576], ["C", 0.1667, 0.5, 0.0721], ["C", 0.3333, 0.8333, 0.0721], ["C", 0.1667, 1.0, 0.0721], ["C", 0.3333, 0.3333, 0.0721], ["C", 0.5, 0.6667, 0.0721], ["C", 0.5, 0.1667, 0.0721], ["C", 0.6667, 0.5, 0.0721], ["C", 0.8333, 0.8333, 0.0721], ["C", 0.6667, 1.0, 0.0721], ["C", 0.8333, 0.3333, 0.0721], ["C", 0.0, 0.6667, 0.0721], ["C", 0.0, 0.1667, 0.0721], ["Si", 0.1667, 0.5, 0.1155], ["Si", 0.3333, 0.8333, 0.1155], ["Si", 0.1667, 1.0, 0.1155], ["Si", 0.3333, 0.3333, 0.1155], ["Si", 0.5, 0.6667, 0.1155], ["Si", 0.5, 0.1667, 0.1155], ["Si", 0.6667, 0.5, 0.1155], ["Si", 0.8333, 0.8333, 0.1155], ["Si", 0.6667, 1.0, 0.1155], ["Si", 0.8333, 0.3333, 0.1155], ["Si", 0.0, 0.6667, 0.1155], ["Si", 0.0, 0.1667, 0.1155], ["C", 0.1667, 0.6667, 0.13], ["C", 0.3333, 0.0, 0.13], ["C", 0.1667, 0.1667, 0.13], ["C", 0.3333, 0.5, 0.13], ["C", 0.5, 0.8333, 0.13], ["C", 0.5, 0.3333, 0.13], ["C", 0.6667, 0.6667, 0.13], ["C", 0.8333, 0.0, 0.13], ["C", 0.6667, 0.1667, 0.13], ["C", 0.8333, 0.5, 0.13], ["C", 0.0, 0.8333, 0.13], ["C", 0.0, 0.3333, 0.13], ["Si", 0.1667, 0.6667, 0.1733], ["Si", 0.3333, 0.0, 0.1733], ["Si", 0.1667, 0.1667, 0.1733], ["Si", 0.3333, 0.5, 0.1733], ["Si", 0.5, 0.8333, 0.1733], ["Si", 0.5, 0.3333, 0.1733], ["Si", 0.6667, 0.6667, 0.1733], ["Si", 0.8333, 0.0, 0.1733], ["Si", 0.6667, 0.1667, 0.1733], ["Si", 0.8333, 0.5, 0.1733], ["Si", 0.0, 0.8333, 0.1733], ["Si", 0.0, 0.3333, 0.1733], ["C", 1.0, 0.5, 0.1876], ["C", 0.1667, 0.8333, 0.1876], ["C", 0.0, 0.0, 0.1876], ["C", 0.1667, 0.3333, 0.1876], ["C", 0.3333, 0.6667, 0.1876], ["C", 0.3333, 0.1667, 0.1876], ["C", 0.5, 0.5, 0.1876], ["C", 0.6667, 0.8333, 0.1876], ["C", 0.5, 1.0, 0.1876], ["C", 0.6667, 0.3333, 0.1876], ["C", 0.8333, 0.6667, 0.1876], ["C", 0.8333, 0.1667, 0.1876], ["Si", 1.0, 0.5, 0.2311], ["Si", 0.1667, 0.8333, 0.2311], ["Si", 0.0, 0.0, 0.2311], ["Si", 0.1667, 0.3333, 0.2311], ["Si", 0.3333, 0.6667, 0.2311], ["Si", 0.3333, 0.1667, 0.2311], ["Si", 0.5, 0.5, 0.2311], ["Si", 0.6667, 0.8333, 0.2311], ["Si", 0.5, 1.0, 0.2311], ["Si", 0.6667, 0.3333, 0.2311], ["Si", 0.8333, 0.6667, 0.2311], ["Si", 0.8333, 0.1667, 0.2311], ["C", 0.1667, 0.6667, 0.2455], ["C", 0.3333, 0.0, 0.2455], ["C", 0.1667, 0.1667, 0.2455], ["C", 0.3333, 0.5, 0.2455], ["C", 0.5, 0.8333, 0.2455], ["C", 0.5, 0.3333, 0.2455], ["C", 0.6667, 0.6667, 0.2455], ["C", 0.8333, 0.0, 0.2455], ["C", 0.6667, 0.1667, 0.2455], ["C", 0.8333, 0.5, 0.2455], ["C", 0.0, 0.8333, 0.2455], ["C", 0.0, 0.3333, 0.2455], ["H", 0.1667, 0.6667, 0.2701], ["H", 0.3333, 0.0, 0.2701], ["H", 0.1667, 0.1667, 0.2701], ["H", 0.3333, 0.5, 0.2701], ["H", 0.5, 0.8333, 0.2701], ["H", 0.5, 0.3333, 0.2701], ["H", 0.6667, 0.6667, 0.2701], ["H", 0.8333, 0.0, 0.2701], ["H", 0.6667, 0.1667, 0.2701], ["H", 0.8333, 0.5, 0.2701], ["H", 0.0, 0.8333, 0.2701], ["H", 0.0, 0.3333, 0.2701], ["O", 0.8343, 0.2069, 0.917], ["O", 0.8273, 0.6796, 0.9631], ["O", 0.1802, 0.1186, 0.8462], ["O", 0.7087, 0.8507, 0.6679], ["O", 0.2054, 0.5429, 0.717], ["O", 0.0949, 0.194, 0.9023], ["O", 0.0484, 0.6859, 0.8484], ["O", 0.478, 0.3099, 0.852], ["O", 0.9018, 0.3401, 0.7592], ["Ta", 0.858, 0.8536, 0.694], ["O", 0.0168, 0.5297, 0.6661], ["O", 0.5046, 0.0123, 0.6669], ["O", 0.9205, 0.117, 0.7856], ["O", 0.3396, 0.1706, 0.6645], ["Ta", 0.8493, 0.786, 0.9262], ["O", 0.4875, 0.98, 0.9633], ["Hf", 0.0012, 0.0151, 0.871], ["O", 0.96, 0.464, 0.9607], ["O", 0.4392, 0.5896, 0.7791], ["O", 0.6417, 0.0587, 0.7943], ["O", 0.3313, 0.3348, 0.7984], ["O", 0.2421, 0.8384, 0.9029], ["O", 0.3539, 0.1583, 0.9108], ["O", 0.5072, 0.2343, 0.788], ["O", 0.2307, 0.0816, 0.7822], ["O", 0.4914, 0.6276, 0.719], ["O", 0.6702, 0.3263, 0.6674], ["O", 0.5247, 0.0448, 0.9104], ["Hf", 0.8941, 0.6977, 0.8176], ["O", 0.9264, 0.6316, 0.9146], ["O", 0.771, 0.7215, 0.7253], ["O", 0.822, 0.2954, 0.8222], ["O", 0.8379, 0.5007, 0.7889], ["O", 0.7009, 0.6718, 0.8996], ["Hf", 0.2191, 0.0054, 0.6905], ["O", 0.6444, 0.8515, 0.7603], ["O", 0.5169, 0.7817, 0.9111], ["O", 0.6482, 0.3353, 0.9605], ["O", 0.8528, 0.7055, 0.6669], ["Ta", 0.5795, 0.5023, 0.8694], ["O", 0.3621, 0.168, 0.9644], ["Ta", 0.3244, 0.5368, 0.8131], ["O", 0.4595, 0.5506, 0.846], ["O", 0.9626, 0.4469, 0.8883], ["O", 0.2901, 0.3397, 0.7274], ["O", 0.379, 0.0166, 0.8304], ["Hf", 0.6529, 0.985, 0.9317], ["O", 0.3299, 0.6445, 0.9618], ["O", 0.3186, 0.6574, 0.6672], ["O", 0.2549, 0.8529, 0.7151], ["Ta", 0.4781, 0.3302, 0.9336], ["O", 0.5602, 0.4397, 0.75], ["O", 0.1322, 0.3094, 0.9618], ["O", 0.3424, 0.117, 0.7294], ["O", 0.0296, 0.9983, 0.666], ["Ta", 0.1574, 0.6624, 0.6947], ["O", 0.3914, 0.7392, 0.8244], ["Ta", 0.3449, 0.9897, 0.9299], ["O", 0.4793, 0.5013, 0.6662], ["O", 0.0184, 0.8905, 0.9034], ["Ta", 0.375, 0.2747, 0.7568], ["O", 0.4239, 0.4518, 0.9074], ["O", 0.1723, 0.828, 0.6632], ["O", 0.8296, 0.9639, 0.9139], ["O", 0.7386, 0.5558, 0.8463], ["Ta", 0.4497, 0.9213, 0.8068], ["Hf", 0.7116, 0.2829, 0.7837], ["O", 0.7416, 0.6891, 0.7886], ["Ta", 0.0789, 0.6506, 0.8876], ["O", 0.4782, 0.4743, 0.9629], ["Hf", 0.6683, 0.1659, 0.6891], ["Ta", 0.9514, 0.2297, 0.8219], ["Ta", 0.3372, 0.4891, 0.6964], ["Ta", 0.012, 0.5424, 0.7666], ["O", 0.8482, 0.0141, 0.719], ["O", 0.9199, 0.8668, 0.839], ["O", 0.9875, 0.0047, 0.9611], ["O", 0.6369, 0.3936, 0.9053], ["O", 0.6651, 0.8304, 0.9622], ["O", 0.0513, 0.747, 0.7826], ["O", 0.013, 0.6155, 0.7268], ["O", 0.1849, 0.3516, 0.6667], ["O", 0.8248, 0.1695, 0.6664], ["Hf", 0.1825, 0.9111, 0.7555], ["Ta", 0.9823, 0.1657, 0.9352], ["O", 0.2313, 0.587, 0.8992], ["O", 0.0494, 0.923, 0.7205], ["Ta", 0.6169, 0.6466, 0.7553], ["O", 0.1947, 0.8675, 0.9617], ["O", 0.8872, 0.1045, 0.8537], ["Ta", 0.3444, 0.1812, 0.8234], ["O", 0.1693, 0.5529, 0.7873], ["O", 0.1421, 0.3765, 0.8303], ["Hf", 0.8304, 0.4025, 0.9237], ["O", 0.6708, 0.1388, 0.736], ["Ta", 0.7705, 0.042, 0.7542], ["O", 0.8062, 0.1228, 0.9662], ["O", 0.3484, 0.8853, 0.772], ["Ta", 0.3783, 0.6041, 0.9228]]}, "definitions": "The barrier for holes is the channel's valence edge less the insulator's, and that for electrons is the insulator's conduction edge less the channel's. By our own rule, the glass's valence edge passes over one filled level for every 20 anions, which in oxides usually puts it 0.2 to 0.7 eV under the highest, and with nitrogen can put it further. Its conduction edge passes over up to as many empty levels that are spread over fewer than ten atoms.", "run_times": ["r²SCAN and HSE06 on the channel's crystal (8 atoms): 8 s on 16 vCPUs (Intel Xeon).", "melt, quench and vibrations of the glass with PET-MAD, 6 runs (97 atoms): 1,628 to 2,008 s each on 4 vCPUs (AMD EPYC).", "r²SCAN relaxation of the glass in the DFT code, 6 runs (97 atoms): 129 to 604 s each on 16 vCPUs (AMD EPYC, Intel Xeon).", "levels of the glass in the DFT code, once with HSE06 and twice with dielectric-dependent PBE0, 6 runs (97 atoms): 219 to 440 s each on 16 vCPUs (AMD EPYC, Intel Xeon).", "melt and quench of the insulator on the channel with PET-MAD, 10 runs (267 atoms): 796 to 1,703 s each on 16 vCPUs (AMD EPYC, Intel Xeon).", "r²SCAN relaxation of the stack in the DFT code, 10 runs (363 atoms): 276 to 622 s each on 16 vCPUs (AMD EPYC, Intel Xeon)."]}